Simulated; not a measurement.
{"formula": "FeCo6", "space_group": "R-3", "property": "magnetic ground state among collinear orders", "method": {"name": "r²SCAN", "program": "dft", "known_error": "On metals of V to Ni other than oxides and halides in our tests, it told rightly whether a magnet has a net moment or is an antiferromagnet in 82 of 96, made strong magnets' net moments 14% too large on average, and gave moments to 13 of 22 that have no magnetic order. Its competing phases and elements may have used any of our builds. Put on one zero, their energies agreed within 0.13 meV per atom in nine of ten, but about one magnetic run in fifty ended in another state."}, "notes": ["The moments are spins alone, and a site's is that within a sphere whose radius is about 0.4 of its atom's shortest bond.", "Moments that are too large can reverse the polarisation's sign, as they do in iron.", "r²SCAN puts the magnetic metals Cr, Fe and Co too low in energy beside many of their compounds, so one that has been made can seem unstable, most of all where that element is among its competing phases.", "In our tests r²SCAN made most magnetic metals' net moments too large, a few by over half. A weak moment can be several times too large, and even a large one may not be real."], "caution": "Some of these results are doubtful; see the notes after them.", "structure": {"cell": {"a": 10.512, "c": 2.435}, "sites": [["Fe", "3a", 0, 0, 0], ["Co", "18f", 0.0485, 0.2385, 0.6686]], "relaxed_in": "r²SCAN", "starting_structure": "a calculated one from the Alexandria database"}, "values": {"magnetic_order": "ferromagnetic", "kind_of_order_is_decided_in_this_method": true, "net_moment_μB_per_formula_unit": 14.38, "magnetisation_T": 2.16, "site_moments_μB": {"Fe": 2.91, "Co": 2.05}, "spin_polarisation_at_fermi_level_percent": -69, "list_of_orders": [{"order": "parallel spins", "energy_meV_per_magnetic_atom": 0}, {"order": "spins opposed in 2/3 of the Co–Co pairs at 2.41 Å and none of the Co–Fe pairs at 2.43 Å", "energy_meV_per_magnetic_atom": 149}, {"order": "spins opposed in 1/6 of the Co–Co pairs at 2.41 Å and 1/6 of the Co–Fe pairs at 2.43 Å", "energy_meV_per_magnetic_atom": 206}, {"order": "Co opposed to Fe (spins opposed in none of the Co–Co pairs at 2.41 Å and all of the Co–Fe pairs at 2.43 Å)", "energy_meV_per_magnetic_atom": 209}, {"order": "spins opposed in all of the Co–Co pairs at 2.41 Å and half of the Co–Fe pairs at 2.43 Å", "energy_meV_per_magnetic_atom": 316}]}, "ground_state": {"method": "r²SCAN", "program": "dft", "energy_above_hull_meV_per_atom": 17}, "notes_on_the_results": {"notes": ["By their coarse meshes of k-points, the list's energies can be several meV off.", "The polarisation is averaged over about 0.1 eV, and is negative since it favours the minority spin.", "This is the lowest state found from 11 collinear starts. The list's distances and energies, per Fe or Co atom, are from rougher runs with fewer k-points, on the structure relaxed from parallel spins. With the two compared states relaxed and with the full k-points, the best other state lies 134 meV per Fe or Co atom higher. The list leaves out further states, from +325 up."]}}